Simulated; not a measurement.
{"formula": "Cs2Tl2Se3", "space_group": "C2/m", "property": "Bader charges", "method": {"name": "r²SCAN+rVV10, with Bader's analysis of the density", "program": "our DFT code", "known_error": "In our tests on over 100 crystals, our DFT code's and VASP's mean charges of an element differed by 0.01 e in the median, and by about 0.3 e at most, in perchlorates, where our DFT code's match a calculation with all the electrons."}, "notes": ["Sites are numbered by element in the order of the structure's list, and are given only where an element's atoms differ by 0.05 e or more.", "A Bader charge is not an oxidation state: in a salt it's usually smaller, and in an alloy it also counts how the atoms share the space.", "Our own script averages the atoms' charges, and gives any maximum of the density on a bond between two like atoms of a non-metal or metalloid to those atoms.", "The values leave out spin–orbit coupling."], "caution": "The crystal's structure or ground state is in some doubt; see the notes after the results.", "values": {"mean_charges_e": {"Cs": 0.79, "Tl": 0.53, "Se": -0.88}, "charges_of_unlike_sites_e": {"Se1": -0.81, "Se2": -0.91}, "mean_basin_volumes_Å3": {"Cs": 39.1, "Tl": 31.1, "Se": 38.8}}, "structure": {"cell": {"a": 15.555, "b": 4.451, "c": 9.316, "beta": 123.54}, "sites": [["Cs", "4i", 0.4516, 0, 0.2459], ["Tl", "4i", 0.1941, 0, 0.2968], ["Se", "2a", 0, 0, 0], ["Se", "4i", 0.164, 0, 0.584]], "relaxed_in": "r²SCAN+rVV10", "starting_structure": "a calculated one from the Alexandria database"}, "ground_state": {"method": "r²SCAN+rVV10", "program": "our DFT code", "energy_above_hull_meV_per_atom": 52, "magnetic_order": "none"}, "notes_on_the_results": {"notes": ["The basins leave out 5% of the cell, where the density is under 0.001 electrons per bohr³.", "The remaining notes are on the crystal's structure and ground state.", "The crystal's relaxation moved far from the starting structure.", "In r²SCAN+rVV10, a gap as narrow as this crystal's is often half the real one, or less."]}, "run_times": {"this_property": ["Our DFT code, r²SCAN+rVV10 single point with Bader charges (7 atoms, 144 k-points): 51 s on 4 vCPUs (Intel Xeon)."]}}